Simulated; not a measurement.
{"formula": "Ra3AsBr3", "space_group": "Pm-3m", "property": "relaxed structure and formation energy", "method": {"name": "r²SCAN+rVV10", "program": "dft", "known_error": "On compounds with a large volume per atom in our tests, it missed measured formation enthalpies by 0.06 eV per atom and volumes by 1.7% on average."}, "notes": ["A learned potential took the relaxation's first steps, and DFT finished it. No distortion of lower symmetry was looked for, except any that an order of spins or orbitals brings, so the crystal may be unstable against one.", "The values with spin–orbit coupling rest on a further run, with no atom moved. All the others leave it out.", "The hull is built from a list of measured and predicted phases of these elements, in the same method. Most of those were relaxed by a learned potential and then loosely by DFT, which in a few left the potential's cell as it was.", "The formation energy is relative to bcc Ra, grey As and solid Br₂.", "Our list of phases has no other structure of this formula, so none was compared.", "Nearly all the compounds of Ra from which the hull is built are copies of like elements' compounds, so a missing competing phase is likelier than usual.", "Radium has no stable isotope, so this crystal is radioactive.", "The gap in r²SCAN+rVV10 is typically 20 to 30% too narrow, by our tests."], "structure": {"cell": {"a": 6.775}, "sites": [["Ra", "3c", 0, 0.5, 0.5], ["As", "1b", 0.5, 0.5, 0.5], ["Br", "3d", 0.5, 0, 0]], "relaxed_in": "r²SCAN+rVV10", "before_relaxation": {"source": "a guess, made by putting other elements into another crystal's structure, with its cell estimated from like compounds, by learned potentials and a fit to DFT's volumes", "space_group": "Pm-3m", "cell": {"a": 6.837}, "sites": [["Ra", "3c", 0, 0.5, 0.5], ["As", "1b", 0.5, 0.5, 0.5], ["Br", "3d", 0.5, 0, 0]]}}, "values": {"formation_energy_eV_per_atom": -2.011, "energy_above_hull_meV_per_atom": 69, "cohesive_energy_eV_per_atom": 3.8, "band_gap_eV": 1.23, "gap_is_direct": true, "least_direct_gap_eV": 1.23, "density_g_per_cm3": 5.3, "volume_Å3_per_atom": 44.43, "magnetic_order": "none", "formation_energy_with_spin_orbit_eV_per_atom": -2.009, "band_gap_with_spin_orbit_eV": 1.22, "least_direct_gap_with_spin_orbit_eV": 1.22, "dimensions_of_bonding": 3, "is_polar": false, "nearest_neighbours_Å": {"Ra–As": 3.39, "Ra–Br": 3.39}, "neighbours": {"Ra": "2 As at 3.39 Å and 4 Br at 3.39 Å [RaAs₂Br₄ octahedron]", "As": "6 Ra at 3.39 Å", "Br": "4 Ra at 3.39 Å"}, "lowest_mixture_of_other_formulas": [{"formula": "Ra2AsBr", "space_group": "R-3m", "share_of_atoms": 0.571, "formation_energy_eV_per_atom": -1.757, "structure_is_by_analogy": true}, {"formula": "RaBr2", "space_group": "Pnma", "share_of_atoms": 0.429, "formation_energy_eV_per_atom": -2.511, "structure_is_by_analogy": true}], "energy_above_that_mixture_meV_per_atom": 69}, "notes_on_the_results": {"notes": ["Through its 2 As and 4 Br, Ra shares edges with 8 Ra, and corners with 6 Ra (Ra–As/Br–Ra 180°).", "The relaxed crystal is itself among the listed phases, one built by analogy with a form of Ca₃AsBr₃.", "No moments survive from a start with parallel spins.", "The band gap is direct, at Γ."]}, "run_times": {"relaxation_and_ground_state": ["The learned potential PET-MAD, first guess at the structure, which DFT may not use (7 atoms): 20 s on 4 vCPUs (Intel Xeon).", "r²SCAN+rVV10 single point, 2 runs (7 atoms): 16 s (3×3×3 k-mesh) and 49 s (32 k-points, spin-polarised) on 4 vCPUs (Intel Xeon).", "r²SCAN+rVV10 relaxation, 2 runs (7 atoms): 61 s (128 k-points, 3 steps) and 75 s (32 k-points, 4 steps) on 4 vCPUs (Intel Xeon).", "r²SCAN+rVV10 single point with band energies, 2 runs (7 atoms, 32 k-points): 14 s (bands at 2 k-points) and 16 s (bands at 19 k-points) on 4 vCPUs.", "r²SCAN+rVV10+SOC single point with band energies (7 atoms, 3×3×3 k-mesh, bands at 6 k-points): 2.2 min on 4 vCPUs (Intel Xeon).", "Together these used 25 vCPU-minutes."]}}